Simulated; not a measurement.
{"formula": "FeGa2S4", "space_group": "I-42m", "property": "magnetic ground state among collinear orders", "method": {"name": "r²SCAN", "program": "dft", "known_error": "On insulators without a U in our tests, it told rightly whether a magnet has a net moment or is an antiferromagnet in 124 of 135, missed measured ordered moments by 0.4 μB on average, and gave an order to 9 of 22 that really have none. Its competing phases and elements may have used one too. Put on one zero, their energies agreed within 0.13 meV per atom in nine of ten, but about one magnetic run in fifty ended in another state."}, "notes": ["The moments are spins alone, and a site's is that within a sphere whose radius is about 0.4 of its atom's shortest bond."], "caution": "Some of these results are doubtful; see the notes after them.", "structure": {"cell": {"a": 5.178, "c": 10.967}, "sites": [["Fe", "2a", 0, 0, 0], ["Ga", "4d", 0, 0.5, 0.25], ["S", "8i", 0.2437, 0.2437, 0.3759]], "relaxed_in": "r²SCAN", "starting_structure": "a calculated one from the Alexandria database"}, "values": {"magnetic_order": "antiferromagnetic", "kind_of_order_is_decided_in_this_method": true, "net_moment_μB_per_formula_unit": 0.0, "site_moments_μB": {"Fe": [3.26, -3.26], "S": [0.05, -0.05]}, "list_of_orders": [{"order": "the ground state's order (spins opposed in half of the Fe–Fe pairs at 5.18 Å and half at 6.59 Å)", "energy_meV_per_magnetic_atom": -16.0}, {"order": "spins opposed in none of the Fe–Fe pairs at 5.18 Å and all at 6.59 Å", "energy_meV_per_magnetic_atom": -10.8}, {"order": "spins opposed in all of the Fe–Fe pairs at 5.18 Å and half at 6.59 Å", "energy_meV_per_magnetic_atom": -9.2}, {"order": "parallel spins", "energy_meV_per_magnetic_atom": 0}]}, "ground_state": {"method": "r²SCAN", "program": "dft", "energy_above_hull_meV_per_atom": 0}, "notes_on_the_results": {"notes": ["By their coarse meshes of k-points, the list's energies can be several meV off.", "Spins are opposed in half of the Fe–Fe pairs at 5.18 Å and in half at 6.59 Å. The spins form alternating (101) layers, 4.7 Å apart.", "This is the lowest state found from five collinear starts. The list's distances and energies, per Fe, are from rougher runs with fewer k-points, on the structure relaxed from parallel spins. With the full k-points, and relaxed only where that promised a gain, this state lies 15.7 meV per Fe below parallel spins. Relaxing this order promised next to no gain, so its structure is the one to which the parallel start relaxed. The list leaves out the state without moments, which lies at +2579.", "Without a U, the gap in r²SCAN of a compound with moments on an open d shell can be several times too narrow."]}}